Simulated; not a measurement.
{"formula": "La2H4Po", "space_group": "R-3m", "property": "spin–orbit splittings at the band edges", "method": {"name": "r²SCAN with spin–orbit coupling", "program": "dft", "known_error": "In our tests on 11 semiconductors with no atom heavier than tellurium, r²SCAN's split-off energies were typically 5% under the measured ones (in Carrier and Wei, arXiv:cond-mat/0403409), while its gaps are usually too narrow, and its spin splittings have had only one test against measurement (Sakano et al., arXiv:1205.3005)."}, "notes": ["The bands, and so the gap, were made self-consistent with spin–orbit coupling, with no atom moved.", "The crystal has an inversion, which with time reversal keeps every level twofold, so no band's spins are split.", "Coordinates of k are in the reciprocal axes of the conventional cell.", "The remaining notes are on the crystal's structure and ground state.", "Nearly all the compounds of Po from which the hull is built are copies of like elements' compounds, so a missing competing phase is likelier than usual.", "Without spin–orbit coupling, the gap in r²SCAN of a compound of Pb, Bi or Po can be far wider than the real one, as it is in PbTe and Bi₂Te₃.", "With spin–orbit coupling a gap in r²SCAN is usually too narrow, so it needn't be nearer the real one than the gap without."], "values": {"r²SCAN_gap_without_the_coupling_eV": 1.84, "r²SCAN_gap_with_the_coupling_eV": 1.31, "valence_top_at": "zone-boundary point k = (0, 0, 1.5)", "conduction_bottom_at": "near k = (0.19, 0.19, 0)", "valence_spin_splitting_meV": 0, "valence_spin_splitting_coefficient_α_eV_Å": 0, "conduction_spin_splitting_meV": 0, "conduction_spin_splitting_coefficient_α_eV_Å": 0}, "structure": {"cell": {"a": 4.146, "c": 24.352}, "sites": [["La", "6c", 0, 0, 0.2371], ["H", "6c", 0, 0, 0.1369], ["H", "6c", 0, 0, 0.4361], ["Po", "3a", 0, 0, 0]], "relaxed_in": "r²SCAN", "starting_structure": "a guess, made by putting other elements into another crystal's structure, with its cell estimated from like compounds, by learned potentials and a fit to DFT's volumes"}, "ground_state": {"method": "r²SCAN", "program": "dft", "energy_above_hull_meV_per_atom": 2, "magnetic_order": "none"}, "notes_on_the_results": {"notes": ["Without the coupling, neither edge is a threefold level that lies clear of the other bands, so no split-off energy is given."]}, "run_times": {"this_property": ["r²SCAN+SOC single point with band energies (7 atoms, 100 k-points, with a search for the band edges over many further k-points): 32 s on 16 vCPUs (Intel Xeon)."]}}